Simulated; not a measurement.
{"formula": "CeIn3", "space_group": "Pm-3m", "property": "relaxed structure and ground state", "method": {"name": "r²SCAN", "program": "VASP 6.6.1", "in_general": "The crystal is relaxed with density functional theory in VASP, a plane-wave PAW code, using r²SCAN, a meta-GGA functional, with spin. DFT starts from a learned potential's guess (PET-MAD or PET-OMat) where that lies near the starting structure, and from the starting structure too where the guess goes far. A few collinear magnetic orders are tried wherever a moment survives, and the relaxation keeps the starting symmetry unless such an order lowers it. All this is at 0 K, for perfectly ordered crystals, without zero-point energy, spin–orbit coupling, a Hubbard U or long-range dispersion forces. VASP gives the energies, forces and stresses, and our own optimiser moves the atoms and the cell, with the stress corrected for the finite cutoff."}, "notes": ["r²SCAN leaves the 4f electron of trivalent Ce at the Fermi level, which can make an insulator a metal. A partly filled 4f shell has several states in r²SCAN, and a calculation can end in one that is up to 0.1 eV per atom above the lowest."], "caution": "Some of these results are doubtful; see the notes after them.", "values": {"volume_Å3_per_atom": 25.97, "density_g_per_cm3": 7.75, "formation_energy_eV_per_atom": -0.545, "cohesive_energy_eV_per_atom": 3.34, "band_gap_eV": 0.0, "magnetic_order": "antiferromagnetic", "net_spin_moment_μB_per_formula_unit": 0.0, "largest_atomic_spin_moment_μB": 0.98}, "structure": {"cell": {"a": 4.701}, "sites": [["Ce", "1a", 0, 0, 0], ["In", "3c", 0, 0.5, 0.5]], "relaxed_in": "r²SCAN", "starting_structure": "a measured one from the Crystallography Open Database", "before_relaxation": {"space_group": "Pm-3m", "cell": {"a": 4.691}, "sites": [["Ce", "1a", 0, 0, 0], ["In", "3c", 0, 0.5, 0.5]]}}, "measured": ["Measured at an unlisted temperature: a = 4.691 Å (Moshopoulou et al., Acta Crystallographica B, 2006; COD 2100455). The relaxed volume is 0.6% larger."], "notes_on_the_results": {"notes": ["Relaxed CeIn₃: space group Pm-3m, 4 atoms in the primitive cell, 25.97 Å³ per atom, 7.75 g/cm³", "Neighbours: Ce has 12 In at 3.32 Å [cuboctahedron]. In has 4 Ce at 3.32 Å and 8 In at 3.32 Å [cuboctahedron].", "Formation energy: −0.545 eV per atom, from fcc Ce (space group Fm-3m) and tetragonal In (space group I4/mmm).", "Cohesive energy: 3.34 eV per atom, from free atoms. The elements' own are Ce 4.00, In 2.40. These all leave out spin–orbit coupling, which usually lowers a free atom's energy more than a bound one's, and so would probably lower the crystal's cohesive energy.", "Magnetism: undecided, since the states that were compared may fill their orbitals differently. The results here are for the one that ends lowest, which is antiferromagnetic, with no net moment. Spins are opposed in 2/3 of the Ce–Ce pairs at 4.70 Å and in 2/3 at 6.65 Å. The spins form alternating (110) layers, 3.3 Å apart. The moments within atomic spheres, whose radii are about 0.4 of each atom's shortest bond and so grow with it, are Ce ±0.98 μB.", "This is the lowest state found from five collinear starts. On the structure relaxed from parallel spins, rougher runs with fewer k-points give the states these energies in meV per Ce, by the share of Ce–Ce pairs that are opposed: this order (2/3 at 4.70 Å), −36; 1/3 at 4.70 Å, −32; parallel, 0; all at 4.70 Å, +8.4. With each relaxed and with the full k-points, this state lies 49 meV per Ce below parallel spins. The list leaves out the state without moments, which lies at +143.", "In our runs on such 4f spins, the parallel order and the best opposed one mostly lie within a few meV, so a difference this large probably comes from another filling of the 4f orbitals. It isn't counted as a coupling of the spins, and the order is in doubt.", "This order strains the crystal by up to 0.3%, which is averaged out in the structure above.", "Band gap (r²SCAN): none, so it is a metal. The density of states at the Fermi level, averaged over about 0.1 eV, is 1.47 per eV per atom."], "on_the_method": {"caveats": ["In our runs on such 4f spins, the parallel order and the best opposed one mostly lie within a few meV, so a difference this large probably comes from another filling of the 4f orbitals. It isn't counted as a coupling of the spins, and the order is in doubt."]}}, "run_times": {"this_calculation": ["VASP, r²SCAN single point, 7 runs (light settings): from 51 s (4 atoms, 256 k-points) to 9.7 min (8 atoms, 128 k-points, spin-polarised) on 4 vCPUs (AMD EPYC), summing to 37 min.", "VASP, r²SCAN single point (8 atoms, 216 k-points, spin-polarised): 4.8 min on 16 vCPUs (Intel Xeon).", "The learned potential PET-OMat, finite-difference Hessian to precondition DFT's relaxation, 4 runs: from 7 s (8 atoms) to 10 s (4 atoms) on 4 vCPUs (AMD EPYC), summing to 33 s.", "VASP, r²SCAN relaxation (4 atoms, 256 k-points, spin-polarised, 6 steps): 9.5 min on 4 vCPUs (AMD EPYC).", "VASP, r²SCAN relaxation, 3 runs (spin-polarised, 3 steps): from 4.5 min (4 atoms, 1,024 k-points) to 13 min (8 atoms, 175 k-points) on 16 vCPUs, summing to 30 min.", "VASP, r²SCAN single point with band energies (8 atoms, 216 k-points, bands at 77 k-points, spin-polarised): 11 min on 16 vCPUs (Intel Xeon).", "Together these used 15 vCPU-hours."]}}